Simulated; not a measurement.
{"formula": "LaNb3O9", "space_group": "C2/m", "property": "surface energy and band edges", "of": {"face": "(0 0 1)", "termination": "half a plane of O, with Nb at 1.82 Å beneath it as cut"}, "method": {"name": "r²SCAN on a slab", "program": "dft"}, "notes": ["The cut leaves half of one plane on each side, and a face that ends in a whole plane can have very different values.", "The cut breaks 6.5 Nb–O (1.87 to 1.96 Å) bonds per nm², for the two new faces together.", "The slab is bare and stoichiometric. A learned potential (PET-OMat) chose its cut and starting positions, from which r²SCAN relaxed it, with its middle held.", "The remaining notes are on the crystal's structure and ground state.", "The gap in r²SCAN is typically 20 to 30% too narrow, by our tests."], "caution": "Some of these results are doubtful; see the notes after them.", "structure": {"cell": {"a": 16.696, "b": 5.537, "c": 9.747, "beta": 125.32}, "sites": [["La", "4i", 0.1695, 0, 0.0001], ["Nb", "4i", 0.0885, 0, 0.2489], ["Nb", "4i", 0.2412, 0, 0.7294], ["Nb", "4i", 0.4287, 0, 0.2601], ["O", "2a", 0, 0, 0], ["O", "2d", 0, 0.5, 0.5], ["O", "4i", 0.166, 0, 0.4947], ["O", "4i", 0.324, 0, 0.0041], ["O", "8j", 0.0093, 0.2386, 0.7679], ["O", "8j", 0.1641, 0.2432, 0.2298], ["O", "8j", 0.1734, 0.2488, 0.768]], "relaxed_in": "r²SCAN", "starting_structure": "a calculated one from the Materials Project", "slab": {"atoms": 104, "thickness_A": 15.9, "surface_cell": {"a": 8.79, "b": 11.07, "gamma": 71.7}}}, "values": {"surface_energy_J_per_m2": null, "ionisation_energy_eV": null, "electron_affinity_eV": null}, "ground_state": {"method": "r²SCAN", "program": "dft", "energy_above_hull_meV_per_atom": 26, "magnetic_order": "none"}, "notes_on_the_results": {"notes": ["More than 3.5 Å below the face, neighbouring atoms move 0.6 Å against each other as the slab relaxes, so it may no longer be a piece of this crystal. So its figures are unreliable, and none is given as a value.", "The remaining notes are on the crystal's structure and ground state.", "The crystal lies 26 meV per atom above another structure of this formula, one from Alexandria in space group P2_1/m."], "on_the_method": {"known_error": "None applies, since it gives no value."}}, "run_times": {"this_property": ["The learned potential PET-OMat, first guess at the structure, which DFT may not use (26 atoms): 12 s on 4 vCPUs (AMD EPYC).", "The learned potential PET-OMat, screening and relaxations of candidate slabs, 4 runs (at most 128 atoms): from 2.5 min (1 face) to 17 min (16 faces) on 16 vCPUs (AMD EPYC), summing to 26 min.", "r²SCAN relaxation in a fixed cell, 3 runs (4 k-points, cell with vacuum): from 64 s (78 atoms, 14 steps) to 2.6 min (104 atoms, 10 steps) on 16 vCPUs, summing to 5.4 min.", "r²SCAN single point, 5 runs: from 13 s (26 atoms, 45 k-points) to 92 s (104 atoms, 6 k-points, cell with vacuum) on 4 vCPUs, summing to 3.9 min.", "r²SCAN single point (78 atoms, 9 k-points, cell with vacuum): 2.0 min on 16 vCPUs (Intel Xeon).", "r²SCAN relaxation in a fixed cell, 4 runs (4 k-points, cell with vacuum): from 2.2 min (104 atoms, 8 steps) to 5.7 min (156 atoms, 15 steps) on 16 vCPUs (Intel Xeon), summing to 13 min.", "r²SCAN single point, 6 runs (cell with vacuum): from 36 s (78 atoms, 4 k-points) to 2.4 min (130 atoms, 9 k-points) on 16 vCPUs (Intel Xeon), summing to 8.9 min.", "r²SCAN single point with band energies, 3 runs (cell with vacuum): from 3.5 min (104 atoms, 9 k-points, bands at 20 k-points) to 5.7 min (130 atoms, 9 k-points, bands at 20 k-points) on 16 vCPUs (Intel Xeon), summing to 15 min.", "r²SCAN single point with band energies, 2 runs (26 atoms, bands at 1 k-point): 20 s (36 k-points) and 20 s (30 k-points) on 4 vCPUs (Intel Xeon).", "HSE06 single point with band energies (26 atoms, 36 k-points, bands at 4 k-points): 97 s on 16 vCPUs (Intel Xeon).", "HSE06 single point (78 atoms, 4 k-points, cell with vacuum): 95 s on 16 vCPUs (AMD EPYC).", "Together these used 20 vCPU-hours.", "These runs were for 4 cuts of its faces together."]}}